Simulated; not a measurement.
{"formula": "La3RuPt2", "space_group": "P4/mmm", "property": "relaxed structure and formation energy", "method": {"name": "r²SCAN", "program": "our DFT code", "known_error": "On alloys and other crystals with few anions or none in our tests, it missed measured formation enthalpies by 0.05 eV per atom and volumes by 1.5% on average. Its competing phases and elements may have used any of our builds. Put on one zero, their energies agreed within 0.13 meV per atom in nine of ten, but about one magnetic run in fifty ended in another state."}, "notes": ["A learned potential took the relaxation's first steps, and DFT finished it. No distortion of lower symmetry was looked for, except any that an order of spins or orbitals brings, so the crystal may be unstable against one.", "The values with spin–orbit coupling rest on a further run, with no atom moved. All the others leave it out. In our tests on six compounds, our DFT code and VASP differed by 0.01 eV per atom on average in the coupling's effect on the formation energy.", "The hull is built from a list of measured and predicted phases of these elements, in the same method. Most of those were relaxed by a learned potential and then loosely by DFT, which in a few left the potential's cell as it was.", "In our tests the cohesive energies of 22 transition metals missed by 0.4 eV per atom on average, and a compound carries its elements' errors in proportion.", "The states at the Fermi level are averaged over about 0.1 eV.", "A label such as La1 counts that element's sites, in the structure's order.", "The formation energy is relative to double hcp La, hcp Ru and fcc Pt.", "Our list of phases has no other structure of this formula, so none was compared."], "structure": {"cell": {"a": 3.594, "c": 11.019}, "sites": [["La", "1a", 0, 0, 0], ["La", "2g", 0, 0, 0.3394], ["Ru", "1d", 0.5, 0.5, 0.5], ["Pt", "2h", 0.5, 0.5, 0.1657]], "relaxed_in": "r²SCAN", "before_relaxation": {"source": "a calculated one from the Alexandria database", "space_group": "P4/mmm", "cell": {"a": 3.588, "c": 11.106}, "sites": [["La", "1a", 0, 0, 0], ["La", "2g", 0, 0, 0.339], ["Ru", "1d", 0.5, 0.5, 0.5], ["Pt", "2h", 0.5, 0.5, 0.1666]]}}, "values": {"formation_energy_eV_per_atom": -0.819, "energy_above_hull_meV_per_atom": 111, "cohesive_energy_eV_per_atom": 5.73, "band_gap_eV": 0.0, "states_at_fermi_level_per_eV_per_atom": 0.45, "unenhanced_sommerfeld_coefficient_mJ_per_K2_per_mol_of_atoms": 1.06, "density_g_per_cm3": 10.59, "volume_Å3_per_atom": 23.72, "magnetic_order": "none", "formation_energy_with_spin_orbit_eV_per_atom": -0.788, "band_gap_with_spin_orbit_eV": 0.0, "states_at_fermi_level_with_spin_orbit_per_eV_per_atom": 0.43, "dimensions_of_bonding": 3, "is_polar": false, "nearest_neighbours_Å": {"La–Ru": 3.1, "La–Pt": 3.13}, "neighbours": {"La1": "8 Pt at 3.13 Å and 6 La (4 at 3.59 and 2 at 3.74 Å)", "La2": "4 Ru at 3.10 Å, 4 Pt at 3.18 Å and 6 La (1 at 3.54, 4 at 3.59 and 1 at 3.74 Å)", "Ru": "8 La at 3.10 Å, 4 Ru at 3.59 Å and 2 Pt at 3.68 Å", "Pt": "8 La (4 at 3.13 and 4 at 3.18 Å), 5 Pt (4 at 3.59 and 1 at 3.65 Å) and 1 Ru at 3.68 Å"}, "lowest_mixture_of_other_formulas": [{"formula": "LaPt", "space_group": "Cmcm", "share_of_atoms": 0.667, "formation_energy_eV_per_atom": -1.273, "structure_is_from": "the Materials Project"}, {"formula": "LaRu", "space_group": "P6_3/mmc", "share_of_atoms": 0.333, "formation_energy_eV_per_atom": -0.244, "structure_is_from": "OQMD"}], "energy_above_that_mixture_meV_per_atom": 111}, "notes_on_the_results": {"notes": ["No lower state came from starting with parallel or opposed spins."]}, "run_times": {"relaxation_and_ground_state": ["The learned potential PET-MAD, first guess at the structure, which DFT may not use (6 atoms): 14 s on 4 vCPUs (AMD EPYC).", "Our DFT code, r²SCAN single point, 10 runs: from 10 s (6 atoms, 256 k-points, light settings) to 39 s (12 atoms, 128 k-points, spin-polarised, light settings) on 4 vCPUs, summing to 3.8 min.", "Our DFT code, r²SCAN relaxation (6 atoms, 288 k-points, 5 steps): 17 s on 4 vCPUs (Intel Xeon).", "Our DFT code, r²SCAN relaxation (6 atoms, 588 k-points, 4 steps): 10 s on 16 vCPUs (AMD EPYC).", "Our DFT code, r²SCAN single point with band energies (6 atoms, 324 k-points, bands at 156 k-points): 22 s on 4 vCPUs (Intel Xeon).", "Our DFT code, r²SCAN single point with density of states (6 atoms, 128 k-points, 1,024-point k-mesh for the density of states): 17 s on 4 vCPUs (AMD EPYC).", "Our DFT code, r²SCAN+SOC single point with density of states (6 atoms, 128 k-points, 1,024-point k-mesh for the density of states): 14 s on 16 vCPUs (AMD EPYC).", "Together these used 26 vCPU-minutes."]}}